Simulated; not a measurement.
{"formula": "TaCoRu2", "space_group": "P4/mmm", "property": "orbital make-up of the electronic states", "method": {"name": "r²SCAN, with Löwdin's projections of the states", "program": "our DFT code", "known_error": "In our tests on 61 crystals, our DFT code and VASP agreed within 0.05 eV on a centre and 1 point on a share nine times in ten, but another choice of orbitals often changes a share by 10 to 60% of itself, and typically moves a centre by 0.1 eV, or by 0.3 for an early metal's d and 0.7 for a metal's p."}, "notes": ["Our DFT code projects the states on free atoms' orbitals, made orthogonal by Löwdin's method, and our own script averages over energy, so counts and shares are approximate.", "A shell's centre is the mean energy of the middle 80% of its filled states, over all its element's atoms, and its marks are the means around their 10% and 90% points. Its count includes its share of the bonds, so a formally empty shell has one too.", "Energies are from the Fermi level, and states are counted down to −12 eV, or −17 for Ta 5d. A shell may have gaps between its marks, so its centre is a mean and needn't be a level. Weight in a distant band can pull a mark far out, and the centre too.", "Densities of states are of both spins, and are converged to about 5%, except beside narrow peaks and in dips. Those at the Fermi level are averaged over about 0.1 eV, so beside a steep edge they take in its tail.", "The rest of the states lies in shells that aren't named, such as most elements' outer s, or in no orbital, as between the atoms. Most metals' empty p shells aren't projected on, so their neighbours' counts and shares take in part of that weight.", "These states are calculated without spin–orbit coupling, which would split Ta 5d.", "The remaining notes are on the crystal's structure and ground state.", "r²SCAN puts the magnetic metals Cr, Fe and Co too low in energy beside many of their compounds, so one that has been made can seem unstable, most of all where that element is among its competing phases.", "r²SCAN can give a metal moments that are too large, or that the real one lacks, and can choose the wrong order."], "caution": "The crystal's structure or ground state is in some doubt; see the notes after the results.", "values": {"filled_shells": {"Ta 5d": {"electrons_per_atom": 3.9, "centre_eV": -3.06, "lower_mark_eV": -5.2, "upper_mark_eV": -0.8}, "Co 3d": {"electrons_per_atom": 7.7, "centre_eV": -2.2, "lower_mark_eV": -4.3, "upper_mark_eV": -0.6}, "Ru 4d": {"electrons_per_atom": 7.3, "centre_eV": -2.79, "lower_mark_eV": -5.0, "upper_mark_eV": -0.7}}, "states_at_the_fermi_level_per_eV_per_atom": 0.92, "mean_states_per_eV_per_atom_in_ranges_from_the_fermi_level": {"−1.5 to 0 eV": 1.27, "−0.3 to 0 eV": 0.97, "0 to 0.3 eV": 0.86, "0 to 1.5 eV": 0.64}, "shares_at_the_fermi_level_percent": {"Ru 4d": 52, "Co 3d": 26, "Ta 5d": 10, "the rest": 12}, "states_at_the_fermi_level_per_eV_per_atom_of_its_element": {"Ta 5d": 0.36, "Co 3d": 0.97, "Ru 4d": 0.95}}, "structure": {"cell": {"a": 3.845, "c": 3.732}, "sites": [["Ta", "1a", 0, 0, 0], ["Co", "1c", 0.5, 0.5, 0], ["Ru", "2e", 0, 0.5, 0.5]], "relaxed_in": "r²SCAN", "starting_structure": "a calculated one from the Alexandria database"}, "ground_state": {"method": "r²SCAN", "program": "our DFT code", "energy_above_hull_meV_per_atom": 98, "magnetic_order": "antiferromagnetic"}, "notes_on_the_results": {"notes": ["Within 1.5 eV of the Fermi level the density of states, per eV and atom and averaged over about 0.1 eV, is highest (1.69) at −0.90 eV. Within 1.5 eV of the Fermi level it is lowest (0.31) at +1.35 eV.", "The remaining notes are on the crystal's structure and ground state.", "In its magnetic order, a distortion strains the crystal by up to 0.5%, which is averaged out in the structure that is given."]}, "run_times": {"this_property": ["Our DFT code, r²SCAN single point with density of states (8 atoms, 450 k-points, 2,754-point k-mesh for the density of states, spin-polarised): 39 s on 16 vCPUs (AMD EPYC)."]}}